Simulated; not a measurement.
{"formula": "YCuSnSe3", "space_group": "P2_1/m", "property": "orbital make-up of the electronic states", "method": {"name": "r²SCAN, with Löwdin's projections of the states", "program": "our DFT code", "known_error": "In our tests on 61 crystals, our DFT code and VASP agreed within 0.05 eV on a centre and 1 point on a share nine times in ten, but another choice of orbitals often changes a share by 10 to 60% of itself, and typically moves a centre by 0.1 eV, or by 0.3 for an early metal's d and 0.7 for a metal's p."}, "notes": ["Our DFT code projects the states on free atoms' orbitals, made orthogonal by Löwdin's method, and our own script averages over energy, so counts and shares are approximate.", "A shell's centre is the mean energy of the middle 80% of its filled states, over all its element's atoms, and its marks are the means around their 10% and 90% points. Its count includes its share of the bonds, so a formally empty shell has one too.", "Energies are from the valence-band top, and states are counted down to −12 eV, or −17 for Y 4d, Sn 5s, Sn 5p and Se 4p. A shell may have gaps between its marks, so its centre is a mean and needn't be a level. Weight in a distant band can pull a mark far out, and the centre too.", "The shares of the highest filled and the lowest empty state are means over any states that are degenerate with them. Those within 0.3 eV can differ, since a flatter band nearby can outweigh that state.", "The rest of the states lies in shells that aren't named, such as most elements' outer s, or in no orbital, as between the atoms. Most metals' empty p shells aren't projected on, so their neighbours' counts and shares take in part of that weight.", "The d shell of Y is wide enough to take in part of the neighbours' states, so its weight in the filled states can be too high.", "These states are calculated without spin–orbit coupling, which would split Se 4p and Sn 5p.", "The remaining notes are on the crystal's structure and ground state.", "r²SCAN puts Cu's and Ag's filled d levels too high, so such a compound's gap is typically 0.6 to 1.1 eV too narrow, and can close."], "structure": {"cell": {"a": 4.146, "b": 10.649, "c": 6.991, "beta": 106.7}, "sites": [["Y", "2a", 0, 0, 0], ["Cu", "2e", 0.4377, 0.25, 0.9417], ["Sn", "2e", 0.6023, 0.25, 0.5153], ["Se", "2e", 0.0638, 0.25, 0.158], ["Se", "4f", 0.3651, 0.0658, 0.724]], "relaxed_in": "r²SCAN", "starting_structure": "a calculated one from the Alexandria database"}, "values": {"filled_shells": {"Y 4d": {"electrons_per_atom": 1.9, "centre_eV": null, "lower_mark_eV": null, "upper_mark_eV": -0.9}, "Cu 3d": {"electrons_per_atom": 9.7, "centre_eV": -1.86, "lower_mark_eV": -3.2, "upper_mark_eV": -0.7}, "Sn 5s": {"electrons_per_atom": 1.9, "centre_eV": -5.74, "lower_mark_eV": -8.5, "upper_mark_eV": -1.3}, "Sn 5p": {"electrons_per_atom": 1.6, "centre_eV": null, "lower_mark_eV": null, "upper_mark_eV": -1.0}, "Se 4p": {"electrons_per_atom": 4.7, "centre_eV": -2.79, "lower_mark_eV": -4.9, "upper_mark_eV": -0.7}}, "shares_within_0.3_eV_of_the_valence_band_top_percent": {"Se 4p": 53, "Cu 3d": 32, "Sn 5p": 5, "Sn 5s": 5, "Y 4d": 3, "the rest": 2}, "shares_within_0.3_eV_of_the_conduction_band_bottom_percent": {"Y 4d": 44, "Sn 5p": 34, "Se 4p": 9, "Cu 3d": 3, "the rest": 10}, "shares_of_the_highest_filled_state_percent": {"Se 4p": 45, "Cu 3d": 31, "Sn 5p": 12, "Sn 5s": 9, "the rest": 2}, "shares_of_the_lowest_empty_state_percent": {"Sn 5p": 42, "Y 4d": 37, "Se 4p": 7, "Cu 3d": 2, "the rest": 10}}, "ground_state": {"method": "r²SCAN", "program": "our DFT code", "energy_above_hull_meV_per_atom": 31, "magnetic_order": "none"}, "notes_on_the_results": {"notes": ["Part of Y 4d lies far down, among the s bands, which pull its lower mark down to −11.5 eV, and can pull its centre too, which comes out at −3.47 eV, so neither is given as a value.", "Part of Sn 5p lies far down, among the s bands, which pull its lower mark down to −11.7 eV, and can pull its centre too, which comes out at −3.95 eV, so neither is given as a value."]}, "run_times": {"this_property": ["Our DFT code, r²SCAN single point with density of states (12 atoms, 84 k-points, 756-point k-mesh for the density of states): 44 s on 16 vCPUs (AMD EPYC)."]}}